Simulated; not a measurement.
{"formula": "AcMn2SnO6", "space_group": "P1", "property": "refractive index and optical absorption", "method": {"name": "r²SCAN+U by independent particles, moved to HSE06's gap, without excitons, local fields, phonons or spin–orbit coupling", "program": "dft", "known_error": "We have no test on magnets, and in our tests on 54 other crystals with direct gaps over 1.2 eV, it missed the refractive index measured below the gap by 3% on average."}, "notes": ["In a magnet one shift for all transitions is crude, and those within an ion's own shell, which colour many such crystals, are missing.", "The onsets share the error of HSE06's gap. In our tests on 44 magnetic insulators of 3d metals, HSE06 missed the measured gap, mostly an edge of absorption, by 0.7 eV on average, and was usually too wide.", "The remaining notes are on the crystal's structure and ground state.", "In our tests on oxides, the gap in r²SCAN with a U missed measured ones by 0.5 eV on average, and was about as often too wide as too narrow.", "r²SCAN+U can choose the wrong magnetic order, or give one to a crystal that really has none."], "values": {"refractive_index_at_long_wavelengths": 2.14, "electronic_permittivity": 4.57, "refractive_index_at_589_nm": 2.28, "refractive_index_at_589_nm_by_polarisation": {"at 52° from b": 2.07, "at 12° from c": 2.35, "at 13° from a": 2.42}, "birefringence_at_long_wavelengths": 0.208, "birefringence_at_589_nm": 0.345, "abbe_number": null, "onset_of_direct_absorption_at_1_per_μm_eV": 2.71, "onset_above_band_gap_eV": 0.11, "onset_of_direct_absorption_at_10_per_μm_eV": 2.73, "direct_absorption_at_589_nm_per_μm": 0, "efficiency_of_an_ideal_solar_cell_0.5_μm_thick_by_direct_absorption_percent": 8.1}, "structure": {"cell": {"a": 5.395, "b": 5.483, "c": 5.827, "alpha": 62.27, "beta": 89.67, "gamma": 61.85}, "sites": [["Mn", "1a", 0, 0, 0], ["Mn", "1a", 0.4945, 0.0245, 0.449], ["Ac", "1a", 0.2298, 0.5427, 0.6704], ["Sn", "1a", 0.7014, 0.6059, 0.0771], ["O", "1a", 0.0939, 0.1458, 0.2339], ["O", "1a", 0.2879, 0.0231, 0.8013], ["O", "1a", 0.43, 0.4829, 0.274], ["O", "1a", 0.684, 0.5121, 0.7714], ["O", "1a", 0.7888, 0.8279, 0.2505], ["O", "1a", 0.8467, 0.8903, 0.7965]], "relaxed_in": "r²SCAN+U (U = 1.7 eV on Mn)", "starting_structure": "a calculated one from the Alexandria database"}, "ground_state": {"method": "r²SCAN+U", "program": "dft", "energy_above_hull_meV_per_atom": 93, "magnetic_order": "antiferromagnetic"}, "notes_on_the_results": {"notes": ["Every transition is moved up by 1.19 eV, which makes the least direct gap 2.71 eV, as in HSE06. The band gap in HSE06 is 2.60 eV, and without phonons nothing is absorbed between the two.", "The transition across r²SCAN+U's least direct gap is weak: its Kane energy 2|p|²/m is 0.26 eV, as a mean over polarisations. No transition at that point up to 3.0 eV higher has a mean Kane energy of 1 eV. But absorption is strong just above that gap, so the transition across the least direct gap doesn't describe the edge.", "The polarisations' onsets lie close together: their spread, from where one reaches 1 per μm to where all do, is 0.01 eV.", "Up to 10 eV, the mean ε₂, smoothed by 0.1 eV, has a peak of 3.2 at 3.0 eV.", "The mean index rises by 0.2519 from 656 to 486 nm, for an Abbe number of 5.1, which doesn't count, since the crystal absorbs at or near those wavelengths.", "Sunlight (AM1.5G) offers 5.1 mA/cm² above the band gap of 2.60 eV, of which a film 500 nm thick on a mirror, with no reflection at its front, absorbs 3.9 by direct transitions. With only the radiative loss of a perfect absorber with that gap, a film's efficiency would be 8.1%."]}, "run_times": {"this_property": ["HSE06 single point with band energies (20 atoms, 32 k-points, bands at 6 k-points, spin-polarised): 2.0 min on 32 vCPUs (Intel Xeon).", "r²SCAN+U single point with independent-particle optics, 2 runs (20 atoms, 196 k-points, spin-polarised): 3.3 min (1 k-point for the optics, 73 empty bands) and 31 min (102 empty bands, k·p interpolation between the k-points) on 16 vCPUs.", "Together these used 10 vCPU-hours."]}}